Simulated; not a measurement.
{"formula": "MnAsS", "space_group": "Pmn2_1", "property": "relaxed structure and formation energy", "method": {"name": "r²SCAN", "program": "dft", "known_error": "On magnetic metals in our tests, it missed measured formation enthalpies by 0.08 eV per atom and volumes by 2% on average. Its competing phases and elements may have used one too. Put on one zero, their energies agreed within 0.13 meV per atom in nine of ten, but about one magnetic run in fifty ended in another state."}, "notes": ["A learned potential took the relaxation's first steps, and DFT finished it. No distortion of lower symmetry was looked for, except any that an order of spins or orbitals brings, so the crystal may be unstable against one.", "The hull is built from a list of measured and predicted phases of these elements, in the same method. Most of those were relaxed by a learned potential and then loosely by DFT, which in a few left the potential's cell as it was.", "In our tests the cohesive energies of 22 transition metals missed by 0.4 eV per atom on average, and a compound carries its elements' errors in proportion.", "The states at the Fermi level are averaged over about 0.1 eV.", "r²SCAN can give a metal moments that are too large, or that the real one lacks, and can choose the wrong order.", "r²SCAN's large moments on Mn made several metals' volumes over 5% too large in our tests."], "caution": "Some of these results are doubtful; see the notes after them.", "structure": {"cell": {"a": 3.696, "b": 4.997, "c": 6.098}, "sites": [["Mn", "2a", 0, 0.2307, 0], ["As", "2a", 0, 0.4391, 0.3862], ["S", "2a", 0, 0.0742, 0.615]], "relaxed_in": "r²SCAN", "before_relaxation": {"source": "a calculated one from the Alexandria database", "space_group": "Pmn2_1", "cell": {"a": 2.95, "b": 5.084, "c": 5.8}, "sites": [["Mn", "2a", 0, 0.2258, 0], ["As", "2a", 0, 0.4318, 0.3607], ["S", "2a", 0, 0.0671, 0.6365]]}}, "values": {"formation_energy_eV_per_atom": -0.528, "energy_above_hull_meV_per_atom": 219, "cohesive_energy_eV_per_atom": 3.55, "band_gap_eV": 0.0, "states_at_fermi_level_per_eV_per_atom": 0.31, "unenhanced_sommerfeld_coefficient_mJ_per_K2_per_mol_of_atoms": 0.74, "density_g_per_cm3": 4.77, "volume_Å3_per_atom": 18.77, "magnetic_order": "antiferromagnetic", "kind_of_order_is_decided_in_this_method": true, "net_moment_μB_per_formula_unit": 0.0, "dimensions_of_bonding": 3, "is_polar": true, "nearest_neighbours_Å": {"As–S": 2.3, "Mn–S": 2.47}, "neighbours": {"Mn": "3 S (1 at 2.47 and 2 at 2.50 Å) and 3 As at 2.57 Å [MnS₃As₃ octahedron, angles 86 to 96°]", "As": "1 S at 2.30 Å and 3 Mn at 2.57 Å", "S": "1 As at 2.30 Å and 3 Mn (1 at 2.47 and 2 at 2.50 Å)"}, "shortest_distances_of_other_pairs_Å": {"Mn–Mn": 3.7}, "lowest_mixture_of_other_formulas": [{"formula": "MnS", "space_group": "F-43m", "share_of_atoms": 0.667, "formation_energy_eV_per_atom": -1.12, "structure_is_from": "the Materials Project"}, {"formula": "As", "share_of_atoms": 0.333}], "energy_above_that_mixture_meV_per_atom": 219}, "notes_on_the_results": {"notes": ["The crystal's relaxation moved far from the starting structure.", "Through its 3 S, Mn shares corners with 6 Mn (Mn–S–Mn 96 to 117°). That count leaves out As.", "The formation energy is relative to antiferromagnetic δ-Mn (lower in r²SCAN than its usual form), black As (not its usual form) and orthorhombic S₈.", "Another structure of this formula, one built by analogy with a form of CoAsS, in space group Pca2_1, lies 10 meV per atom below the crystal. That structure has a formation energy of −0.538 eV per atom and 18.8 Å³ per atom, and is listed with 12 atoms in its primitive cell. On its own mesh of k-points, that structure's gap is zero in r²SCAN (a full calculation may find another magnetic order, and a gap that differs by about 1 eV).", "The MnS in the mixture lies 45 meV per atom below its usual form, which is in space group Fm-3m (COD 9008675)."]}, "run_times": {"relaxation_and_ground_state": ["The learned potential PET-OMat, first guess at the structure, which DFT may not use (6 atoms): 8 s on 4 vCPUs (Intel Xeon).", "r²SCAN single point, 10 runs (6 atoms, spin-polarised): from 9 s (108 k-points) to 42 s (756 k-points) on 4 vCPUs (AMD EPYC), summing to 4.1 min.", "r²SCAN single point, 15 runs (spin-polarised): from 9 s (12 atoms, 192 k-points, light settings) to 32 s (24 atoms, 128 k-points, light settings) on 16 vCPUs (AMD EPYC), summing to 3.9 min.", "r²SCAN relaxation, 6 runs (spin-polarised): from 16 s (6 atoms, 320 k-points, 3 steps) to 43 s (6 atoms, 450 k-points, 14 steps) on 16 vCPUs (AMD EPYC), summing to 2.8 min.", "r²SCAN single point with band energies (12 atoms, 384 k-points, bands at 198 k-points, spin-polarised): 36 s on 16 vCPUs (AMD EPYC).", "Together these used 2.2 vCPU-hours."]}}